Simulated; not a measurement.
{"formula": "CoMnTe2", "space_group": "P-4m2", "property": "Bader charges", "method": {"name": "r²SCAN+rVV10, with Bader's analysis of the density", "program": "our DFT code", "known_error": "In our tests on over 100 crystals, our DFT code's and VASP's mean charges of an element differed by 0.01 e in the median, and by about 0.3 e at most, in perchlorates, where our DFT code's match a calculation with all the electrons."}, "notes": ["A Bader charge is not an oxidation state: in a salt it's usually smaller, and in an alloy it also counts how the atoms share the space.", "Our own script averages the atoms' charges, and gives any maximum of the density on a bond between two like atoms of a non-metal or metalloid to those atoms.", "Electrons between the atoms, as in an electride, count as an atom's unless the density has a maximum there.", "The values leave out spin–orbit coupling.", "The remaining notes are on the crystal's structure and ground state.", "r²SCAN+rVV10 can give a metal moments that are too large, or that the real one lacks, and can choose the wrong order.", "r²SCAN puts the magnetic metals Cr, Fe and Co too low in energy beside many of their compounds, so this crystal's energy above the hull may be too high."], "caution": "The crystal's structure or ground state is in some doubt; see the notes after the results.", "values": {"mean_charges_e": {"Co": 0.28, "Mn": 0.81, "Te": -0.54}, "mean_basin_volumes_Å3": {"Co": 14.9, "Mn": 13.5, "Te": 36.5}}, "structure": {"cell": {"a": 4.018, "c": 6.288}, "sites": [["Co", "1a", 0, 0, 0], ["Mn", "1b", 0.5, 0.5, 0], ["Te", "2g", 0, 0.5, 0.2718]], "relaxed_in": "r²SCAN+rVV10", "starting_structure": "a calculated one from the Alexandria database"}, "ground_state": {"method": "r²SCAN+rVV10", "program": "our DFT code", "energy_above_hull_meV_per_atom": 117, "magnetic_order": "antiferromagnetic"}, "notes_on_the_results": {"notes": ["The remaining notes are on the crystal's structure and ground state.", "In its magnetic order, a distortion strains the crystal by up to 2.5% and shifts atoms by up to 0.08 Å, which is averaged out in the structure that is given."]}, "run_times": {"this_property": ["Our DFT code, r²SCAN+rVV10 single point with Bader charges (8 atoms, 1,152 k-points, spin-polarised): 3.5 min on 16 vCPUs (AMD EPYC)."]}}